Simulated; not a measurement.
{"film": "Ni2Al3", "face": "Ni₂Al₃(10-11)", "precursor": "Ni(iPr-dad)2", "co_reactants": ["AlCl3", "H2"], "abbreviations": {"iPr-dad": "1,4-diisopropyl-1,4-diazabutadiene, C8H16N2"}, "about": "A calculated cycle of thermal atomic layer deposition (ALD), in growth on one face of the film itself, so it says nothing of nucleation on another material. Its values are calculated, and use a measurement only where they say so. The precursor and the process may never have been tried, and volatility wasn't calculated. * marks an adsorbed species, (g) a gas and (s) a solid. Formulas show which atoms are joined, and no multiple bonds.", "caveat": "In rev-vdW-DF2's tests of this slab with Cl, CO and an adatom, a finer k-mesh than the energies' moved an energy of adsorption by up to 0.01 eV (0.9%), a wider cell (where the site was the same) by 0.01 eV (0.9%), and more held layers by 0.04 eV (2.9%), where the percentages are of those energies' mean size.", "series": ["Thermal ALD on Ni₂Al₃(10-11) with AlCl3 and then H2, in which the metal's precursor changes", "Thermal ALD on Ni₂Al₃(10-11) from Ni(iPr-dad)2, in which the co-reactant changes", "Thermal ALD from Ni(iPr-dad)2 and AlCl3 and then H2, in which the film or its face changes"], "conditions": "Ni(iPr-dad)2 at 10 Pa for 2 s, then AlCl3 at 100 Pa for 10 s, then H2 at 100 Pa for 10 s, each followed by 5 s in vacuum. Single AlCl3 units are in equilibrium with larger molecules, which are taken to land as such units with no barrier.", "method": {"slab": "The slab was cut from the crystal at rev-vdW-DF2's lattice (a = 4.023, c = 4.895 Å), and is 8.5 Å thick, with its lowest 56% of atoms held and Al outermost. In rev-vdW-DF2 it had the lowest surface energy of 27 endings of 9 low-index faces that aren't polar, each in its smallest cell, at chemical potentials midway between those of the film's equilibria with its two neighbouring solids.", "dft": "Plane-wave PAW DFT in our DFT code. Each adsorbed fragment and each step was calculated alone on a slab about 11 to 14 Å wide. Learned potentials proposed poses and paths, and rev-vdW-DF2 gave the structures and the adsorbates' harmonic vibrations. r²SCAN+rVV10, optB88-vdW and RPBE are single points on those. optB88-vdW is close kin to rev-vdW-DF2, so their agreement shows little. RPBE has no dispersion, and can leave a molecule unbound on those structures, which acts as a false barrier to its landing, so its kinetics means little for bulky precursors.", "network": "The steps were listed by rule: the loss of each ligand, the scissions of small fragments, chosen transfers of H and of ligands, and the ways to volatile products. A step outside that list may be faster. A metal complex or silane that any of our cycles doses is taken only in the pose in which it lands, even where a step makes it on the face. Some have a form that is lower by 0.2 to about 2 eV, so such a step can be far too slow. A larger ligand breaks down only by the one or two routes that a rough search with the learned potential PET-MAD found easiest, and takes H in one order. That choice matters: for one Ru precursor, adding other cycles' carbon fragments cut the growth 7 to 600 times, and the precursor's own deposition thousands of times. The co-reactant by itself runs on all this cycle's steps, which depend on the precursor's ligands, so its own deposit, and whether growth counts as self-limited, can differ greatly between cycles on one face.", "rates": "Harmonic transition-state theory, on the adsorbates' own modes less a saddle's lowest, with those under 50 cm⁻¹ raised to that, and ideal gases with their full entropy. There's no tunnelling, and equivalent paths count once. Diffusion and a molecule's landing in its adsorbed state are assumed to have no barrier. An atom joins or leaves a solid, with no barrier, as a bare adatom. On a flat face a lone one usually lies well above the solid, so the last ligand may leave more easily at a real step or island. A metal atom can also do so with one of the face's O, as at a kink, and in a further run with one halogen. Either can give etching, which may or may not be real. Where DFT's layers of a compound film's own elements, or of Al or Zn, gather into islands, atoms also pass straight between those and the solids, which can speed etching as well as growth, though a step's values are a lone adatom's. Other atoms first have to leave theirs.", "simulation": "Our own mean-field rate equations, with 15 sites a nm² and nothing fitted to measurements, ran from the clean face for up to 100 cycles. Residues can go on building up for thousands, so even a growth that isn't marked as still changing may later fall, or stop. By-products never return, one with a metal, Si or B but no C or H leaves no faster than its vapour pressure in that functional allows (where it isn't also a reactant, and the calculated solids and 100 Pa of O2 can make it up; RPBE's is often many powers of ten above the others', and can give false etching), and the face keeps its structure. In a cycle, residues stay on top and block the face, and a solid that their chemical potentials favour is only noted. The precursor was also run by itself, on the steps that all its cycles on this face share, and once more with its metal's carbides, nitrides, oxides and phosphides free to grow and one atomic layer of the film within reach. Any carbon of its own can also become graphite, with no barrier, in a third such run, and in no other. In those three its own O, and its N except on a nitride, are crowded as its other fragments are. No other solid has a surface of its own, so the model can miss the growth of an oxide that ends a real window. The cycles ended sooner only where they repeated exactly, or were very slow to integrate. Any others are marked as still changing if their deposit varied by over 5% plus 0.005 atoms a nm² in the last 30, unless they swing. A swing's mean can depend on the time steps. The metal and each calculated compound of the film's two elements can grow, with no barrier to nucleation or to mixing, though a bare metal atom reaches a compound only through its pure solid, and one atomic layer of the earlier film can react in each cycle, or in the whole of a reactant's run by itself. Many windows rest on that depth. Bare foreign adatoms that are under 1e-20 a site name no solid, unless the face also holds islands of them, or bare carbon chains.", "crowding": "A fragment's binding weakens as in DFT's layers of it, or of one with the same two or more atoms other than H, and steeply beyond the densest, which a small cell can make too sharp for a large ligand. Any other, and NH3, is raised by the layer's spreading pressure times its van der Waals footprint, and if it's volatile by at most its binding. Any attraction in DFT's layers is left out, unless single atoms gather into islands. A gas with a calculated vapour pressure counts as volatile above 1e-4 Pa, a sharp switch that can itself start or stop the growth. Only this cycle's own layers lend their curves, so another cycle on this face may crowd the same fragment differently. A molecule that may lie on top of the layer takes almost no room, so one that evaporates slowly can pile up past a layer. A metal complex's saddle is raised as its reactants are, and any other by the mean of its two sides. There are no hydrogen bonds between unlike species, so NH3 and H2O are hindered too much. In 5678 of our rev-vdW-DF2 calculations of a fragment or a saddle in a layer of another, made after this rule was chosen, the mean rise was 0.52 eV, and 0.80 eV by this rule, whose mean error was 0.50 eV (77% of the rises' mean size). 40% of those layers were of O, CO, Cl or F, and 75% on pure metals. A full layer can jam, since a step's products need their whole size in it, which can give a false lack of growth. Growth can be very sensitive to those sizes: making one residue 7% smaller cut one cycle's a hundredfold, and giving fragments that differ only in H their own sizes, in place of one, moved some onsets by over 200 K, in several functionals alike. The model also assumes that H crowds only H, that bare metal atoms crowd only each other, that a co-reactant's own O, N, halogen, Si, B, Al or Zn species crowd only each other (but for O beside a halide or oxide precursor), and that all the rest crowd each other. In DFT's layers those groups do crowd each other. The assumption stands in for a real layer's defects and for reactions on top of it, so the groups' amounts can add up to more than a real face holds. One further run has a single group. Where a layer was calculated in two cells, and its lone fragment binds more strongly in the wider one than in the narrower, that gain is left out, as is any smaller repulsion."}, "checks_against_measurements": ["This model missed our pass mark against published processes (70% of each outcome right, and temperatures within 50 K, better than guessing their median and 75% in order). So did an earlier version, whose cases guided its changes. It ran at its own doses, on flat faces, and is fitted to no case, but wasn't built blind to any. Growth counted, self-limited or not, at any temperature that the paper tried, unless one foreign solid stayed favoured. The figures are rev-vdW-DF2's. Its new cases are too few for a pass. Of 6 processes that grew the metal, it grew it in 3, but all of those are just old cases with one more dose. In 6 that grew an oxide or a nitride, it grew no metal, but nothing else either. For 7 precursors, its temperatures of decomposition were a mean 219 K from the published ones (42% of the absolute temperature; +162 K with its sign), or 120 K (23%; +40 K) if their carbon can become graphite, against 85 K for guessing their median. Many of the published ones are only upper bounds, and one is disputed. On the old cases, which are no test of the changes, it grew the metal in 19 of the 24 that did (RPBE in 4, and rev-vdW-DF2 in 2 if every adsorbate crowds every other), and wrongly in 3 of the 11 that didn't. It was off by 78 K (16%; +58 K) in 18 lowest reported temperatures of growth, against 47 K for guessing, and by 267 K (50%; +255 K) in 8 of decomposition, or 126 K (24%; +37 K) with graphite, against 86 K. Temperatures outside 50 to 650 °C count as those ends, and without graphite 9 of the 15 precursors didn't decompose below 650 °C. Most of the processes that grew the metal burn the ligands of Ru, Rh or Ir, and none confirms the model's growth from a chloride, or of a silicide or an aluminide.", "The model also missed our pass mark on published processes for Co, Cu, Ni, Pt, W and four nitrides, with no silicide or aluminide among them. They were listed beforehand, but the model was then changed after runs on closely related cycles, and a few weren't calculated. In rev-vdW-DF2 it grew the metal in 13 of 15 that did (7 if every adsorbate crowds every other, and 4 in RPBE), though two of those were only a Cu precursor's own decomposition. The count stayed at 13 until more of nitrogen's steps were added, which made it 14, but that came after these results had been seen, so the gain is no test. It grew the metal in just 2 of 12 more that had been set aside as poorer tests. It grew a conducting nitride in 2 of 10 that did, and only from 450 °C. Of 28 that gave an oxide, another nitride or nothing, it wrongly grew the conductor in 11 (4 with that crowding), and nothing in 14. With O₂ or O₃ as the only co-reactant, all 12 processes of Co, Cu, Ni and W really gave oxides, but it gave the metal in 7. It was off by a mean 122 K (23% of the absolute temperature; +89 K with its sign) in 11 lowest reported temperatures of growth, most of all on the nitrides, against 79 K for guessing their median. In 11 temperatures of decomposition, many only bounds and none on Cu or Ni, it was off by 264 K (51%; +264 K), or 135 K (26%; +84 K) with graphite, against 66 K. Those figures count as 650 °C the 2 that didn't grow below that, and the 7 that didn't decompose (1 with graphite).", "Against the tabulated enthalpies of 26 whole reactions of 12 precursors (halides, carbonyls and RuO₄), for each molecule of precursor, the mean absolute error was 1.57 eV (47% of the mean size) in rev-vdW-DF2, 1.59 (47%) in r²SCAN+rVV10, 1.94 (57%) in optB88-vdW and 1.76 (52%) in RPBE. Every one was too far uphill in every method, so the methods' spread doesn't show this error. VASP repeated three of them in all but RPBE, and was a further 0.05 to 0.36 eV uphill (2% to 13% of the error). In rev-vdW-DF2, 93 differences between them of over 0.3 eV (5.1 on average) were 15% off, and 95% had the right sign. So rev-vdW-DF2 missed our pass mark (0.5 eV and 15%). For 3 that burn two precursors' ligands, the mean absolute error was 5.53 eV (8.9% of the mean size) in rev-vdW-DF2, 4.46 (7.1%) in r²SCAN+rVV10, 5.67 (9.1%) in optB88-vdW and 4.88 (7.8%) in RPBE. So rev-vdW-DF2 missed our pass mark (the same).", "Against 15 barriers of small molecules on Ru, Rh, Ir and NiAl, derived from measurements (three are those of functionals that match molecular beams, one of them RPBE), the mean absolute error was 0.41 eV (46% of the mean size) in rev-vdW-DF2, 0.50 (55%) in r²SCAN+rVV10, 0.35 (39%) in optB88-vdW and 0.16 (18%) in RPBE. On average rev-vdW-DF2 put the 7 from the gas 0.56 eV (77%) too low, the 5 splittings on the surface 0.29 eV (31%) too low and the 3 recombinations 0.28 eV (22%) too high. In rev-vdW-DF2, 29 differences between them of over 0.2 eV (0.87 on average) were 58% off, and 86% had the right sign. So rev-vdW-DF2 missed our pass mark (0.2 eV and 25%, with differences under 50% off and 85% right in sign). RPBE met it. Trends between faces are barely tested. No measured case had a halogen, a precursor or a large ligand, or was on Mo or a silicide.", "Against 9 binding energies of H, O and small molecules on Ru, Rh and Ir, derived from measurements, the mean absolute error was 0.33 eV (29% of the mean size) in rev-vdW-DF2, 0.49 (43%) in r²SCAN+rVV10, 0.33 (29%) in optB88-vdW and 0.29 (25%) in RPBE. In rev-vdW-DF2, all of them were too strong. RPBE's error is mostly that of NH₃ and two alkanes, which it binds too weakly or not at all. In rev-vdW-DF2, 7 differences between them of over 0.2 eV (0.61 on average) were 25% off, and 100% had the right sign. So rev-vdW-DF2 missed our pass mark (0.2 eV and 25%, with differences under 50% off and 85% right in sign). Trends between faces are barely tested. No measured case had a halogen, a precursor or a large ligand, or was on Mo or a compound."], "this_network": {"fragments": 72, "steps": {"with a saddle": 98, "with no saddle on their lowest proposed path": 1, "with an estimated top": 2, "dropped, since a fragment of theirs falls apart by itself": 2}, "layers": 16}, "how_steps_are_given": "Each functional's list is the reaction energy and the barrier (electronic, in eV), and log10 of the rate constant per second at 200, 300 and 400 °C. All are for the bare face, and count from reactants that lie apart, so crowding changes them. A rate is the constant times each reactant's coverage, and a landing's is for one site at its dose's pressure. The bonds and the prefactor are rev-vdW-DF2's, and the prefactor goes with the electronic barrier at 300 °C. The lists of fastest steps rank only scissions, chosen transfers and desorption, and not additions or most other reverse steps, which may be faster.", "cycle": {"simulation": "rev-vdW-DF2's at 400 °C", "outcome": "no growth of Ni2Al3, with solid C favoured", "route": "A closed route for one unit of film, which doesn't run at any useful rate. It's pieced together from the commonest steps in any of that simulation's cycles, with a preference for taking up a co-reactant and for ordinary by-products. On balance this route takes up no H2.", "net": {"reaction": "2 Ni(iPr-dad)2(g) + 3/2 [AlCl3]2(g) → Ni2Al3(s) + 8 CH3CCH(g) + 8 HCN(g) + 15/2 H2(g) + 9 HCl(g)", "electronic energy, and free energy at 200, 300 and 400 °C with each gas at 1 bar, in eV": {"rev-vdW-DF2": [40.63, 15.2, 10.73, 6.26], "r²SCAN+rVV10": [43.77, 18.33, 13.86, 9.39], "optB88-vdW": [40.68, 15.24, 10.77, 6.3], "RPBE": [33.41, 7.97, 3.51, -0.97]}, "agreement": "The functionals agree on the sign at 300 °C, where they differ by up to 10.35 eV, or 107% of its mean size.", "by_other_methods": {"about": "Enthalpy at 298 K, partly from measurement. The gases and the solid's free atoms are in each method, in Gaussians, with rev-vdW-DF2's vibrations. The atoms condense by their elements' measured enthalpies of sublimation (CRC Handbook, 2000), and a compound forms from its elements in rev-vdW-DF2. It has no spin–orbit coupling, whose lowering of a heavy atom would put deposition further downhill. No rate or simulation uses it. Against the tabulated enthalpies of 12 reductions of gaseous halides and oxides by H₂, the mean absolute error was 0.46 eV (20% of the mean size) in ωB97M-V, 0.55 (23%) in ωB97M(2) and 0.35 (15%) in CCSD(T). So ωB97M-V missed our pass mark (0.5 eV and 15%). On the 26 reactions by which the slabs' methods were checked, the mean absolute error was 0.72 eV (21% of the mean size) in ωB97M-V, 0.85 (25%) in ωB97M(2) and 0.32 (9.4%) in CCSD(T). On the 3 that burn ligands, the mean absolute error was 1.68 eV (2.7% of the mean size) in ωB97M-V, 1.68 (2.7%) in ωB97M(2) and 0.32 (2.1%) in CCSD(T) (on the 1 that gave a value). No scored case had Rh or Ir. The double hybrid ωB97M(2) can break down on Ni and Co complexes: it gives 4.0 eV for Ni(CO)4 → Ni + 4 CO, over twice CCSD(T)'s 1.9. No scored case had Co.", "enthalpy_at_25_°C_eV": {"ωB97M-V": 35.31, "ωB97M(2)": 35.36}}}, "doses": [{"dose": "Ni(iPr-dad)2", "sum": "2 Ni(iPr-dad)2(g) → 2 Ni* + 8 CH3CCH(g) + 2 CH2CC* + 13 H2(g) + 2 CH* + 8 N*", "steps": [{"step": "Ni(iPr-dad)2(g) → Ni(iPr-dad)2*", "times": "2", "rev-vdW-DF2": [-2.54, 0.0, 3.6, 3.6, 3.6], "r²SCAN+rVV10": [-2.68, 0.0, 3.6, 3.6, 3.6], "optB88-vdW": [-2.77, 0.0, 3.6, 3.6, 3.6], "RPBE": [-0.09, 0.0, -2.2, -2.3, -2.2]}, {"step": "Ni(iPr-dad)2* → Ni(iPr-dad)* + CH3CH(CH3)NCHCHNC(CH3)CH3* + H*", "times": "2", "note": "No minimum was found for Ni(CH3CH(CH3)NCHCHNC(CH3)CH3)(iPr-dad)*, whose pieces stand for it.", "rev-vdW-DF2": [-4.28, 1.04, 1.9, 3.7, 4.9], "r²SCAN+rVV10": [-4.31, 1.19, 0.4, 2.4, 3.8], "optB88-vdW": [-4.3, 1.02, 2.2, 3.9, 5.1], "RPBE": [-4.1, 1.03, 2.0, 3.7, 4.9], "bonds_at_the_saddle": "C–H 1.78 Å", "log10_prefactor": 12.8}, {"step": "Ni(iPr-dad)* → Ni* + iPr-dad*", "times": "2", "note": "Its lowest proposed path had no saddle. Any further barrier is the height of a pose on that path over the lowest one.", "rev-vdW-DF2": [-0.15, 7.6, 8.6, 9.2], "r²SCAN+rVV10": [0.03, 0.6, 7.1, 8.1, 8.9], "optB88-vdW": [-0.18, 0.51, 8.1, 8.9, 9.6], "RPBE": [-0.13, 7.6, 8.6, 9.3], "log10_prefactor": 13.4}, {"step": "iPr-dad* → CH3CH(CH3)NCHCH* + CH3CH(CH3)N*", "times": "2", "rev-vdW-DF2": [-1.13, 0.95, 3.9, 5.6, 6.8], "r²SCAN+rVV10": [-1.28, 0.99, 3.4, 5.2, 6.5], "optB88-vdW": [-1.24, 0.86, 4.8, 6.4, 7.5], "RPBE": [-1.36, 0.92, 4.2, 5.8, 7.0], "bonds_at_the_saddle": "N–C 2.10 Å", "log10_prefactor": 13.9}, {"step": "CH3CH(CH3)NCHCHNC(CH3)CH3* → CH3C(CH3)NCHCH* + CH3CH(CH3)N*", "times": "2", "rev-vdW-DF2": [-0.45, 1.16, 1.5, 3.6, 5.0], "r²SCAN+rVV10": [-0.57, 1.23, 0.8, 3.0, 4.5], "optB88-vdW": [-0.51, 1.1, 2.2, 4.1, 5.5], "RPBE": [-0.54, 1.14, 1.8, 3.8, 5.2], "bonds_at_the_saddle": "C–N 2.16 Å", "log10_prefactor": 13.8}, {"step": "CH3CH(CH3)NCHCH* → CH3CH(CH3)N* + C2H2*", "times": "2", "rev-vdW-DF2": [-0.52, 1.29, 0.1, 2.3, 3.9], "r²SCAN+rVV10": [-0.64, 1.26, 0.5, 2.7, 4.2], "optB88-vdW": [-0.6, 1.27, 0.3, 2.5, 4.1], "RPBE": [-0.19, 1.57, -2.8, 0.0, 1.9], "bonds_at_the_saddle": "C–N 2.00 Å", "log10_prefactor": 13.7}, {"step": "CH3C(CH3)NCHCH* → CH3C(CH3)N* + C2H2*", "times": "2", "rev-vdW-DF2": [-0.96, 0.93, 5.4, 7.1, 8.3], "r²SCAN+rVV10": [-1.13, 0.84, 6.4, 7.9, 9.0], "optB88-vdW": [-1.03, 0.85, 6.2, 7.8, 8.9], "RPBE": [-0.82, 0.66, 8.3, 9.4, 10.3], "bonds_at_the_saddle": "C–N 2.31 Å", "log10_prefactor": 15.3}, {"step": "CH3CH(CH3)N* → CH3C(CH3)N* + H*", "times": "6", "rev-vdW-DF2": [0.11, 0.64, 7.5, 8.4, 9.1], "r²SCAN+rVV10": [0.1, 0.74, 6.4, 7.6, 8.4], "optB88-vdW": [0.08, 0.63, 7.6, 8.6, 9.2], "RPBE": [0.19, 0.56, 8.3, 9.1, 9.7], "bonds_at_the_saddle": "C–H 1.60 Å", "log10_prefactor": 14.1}, {"step": "CH3C(CH3)N* → CH3CCH3* + N*", "times": "8", "rev-vdW-DF2": [-0.82, 0.85, 5.6, 7.1, 8.1], "r²SCAN+rVV10": [-0.92, 0.75, 6.6, 7.9, 8.9], "optB88-vdW": [-0.91, 0.75, 6.5, 7.9, 8.8], "RPBE": [-0.93, 0.75, 6.6, 7.9, 8.9], "bonds_at_the_saddle": "C–N 2.47 Å", "log10_prefactor": 14.5}, {"step": "CH3CCH3* → CH3CCH2* + H*", "times": "8", "rev-vdW-DF2": [0.09, 1.07, 3.1, 4.9, 6.1], "r²SCAN+rVV10": [-0.04, 1.1, 2.8, 4.6, 5.9], "optB88-vdW": [0.06, 1.06, 3.2, 5.0, 6.2], "RPBE": [0.32, 1.17, 2.1, 4.0, 5.4], "bonds_at_the_saddle": "C–H 1.75 Å", "log10_prefactor": 14.3}, {"step": "CH3CCH2* → CH3CCH* + H*", "times": "8", "rev-vdW-DF2": [-0.38, 8.3, 9.1, 9.8], "r²SCAN+rVV10": [-0.32, 0.6, 7.8, 8.8, 9.5], "optB88-vdW": [-0.46, 0.53, 8.5, 9.3, 9.9], "RPBE": [-0.36, 0.57, 8.1, 9.0, 9.7], "bonds_at_the_saddle": "C–H 1.75 Å", "log10_prefactor": 14.0}, {"step": "CH3CCH* → CH3CCH(g)", "times": "8", "rev-vdW-DF2": [2.66, 2.66, -10.2, -5.4, -2.0], "r²SCAN+rVV10": [2.8, 2.8, -11.7, -6.6, -3.0], "optB88-vdW": [2.72, 2.72, -10.8, -5.9, -2.4], "RPBE": [1.87, 1.87, -1.8, 1.6, 3.9], "log10_prefactor": 18.0}, {"step": "C2H2* → CHC* + H*", "times": "2", "rev-vdW-DF2": [0.66, 1.6, -2.4, 0.4, 2.4], "r²SCAN+rVV10": [0.63, 1.61, -2.5, 0.3, 2.2], "optB88-vdW": [0.65, 1.6, -2.4, 0.4, 2.3], "RPBE": [0.62, 1.63, -2.7, 0.1, 2.1], "bonds_at_the_saddle": "C–H 1.86 Å", "log10_prefactor": 14.4}, {"step": "CHC* → C2* + H*", "times": "2", "rev-vdW-DF2": [0.35, 1.04, 3.2, 5.0, 6.2], "r²SCAN+rVV10": [0.42, 1.04, 3.2, 4.9, 6.2], "optB88-vdW": [0.23, 0.98, 3.9, 5.5, 6.7], "RPBE": [0.44, 1.13, 2.2, 4.2, 5.5], "bonds_at_the_saddle": "C–H 1.71 Å", "log10_prefactor": 14.1}, {"step": "C2H2* + H* → CH2CH*", "times": "2", "rev-vdW-DF2": [0.34, 0.99, 2.4, 4.3, 5.6], "r²SCAN+rVV10": [0.28, 0.98, 2.5, 4.3, 5.6], "optB88-vdW": [0.43, 1.04, 1.8, 3.8, 5.2], "RPBE": [0.31, 0.97, 2.6, 4.4, 5.7], "bonds_at_the_saddle": "C–H 1.81 Å", "log10_prefactor": 13.0}, {"step": "CH2CH* → CH2* + CH*", "times": "2", "rev-vdW-DF2": [-1.19, 1.16, 2.1, 4.2, 5.7], "r²SCAN+rVV10": [-1.31, 1.07, 3.0, 4.9, 6.3], "optB88-vdW": [-1.26, 1.09, 2.9, 4.8, 6.2], "RPBE": [-1.32, 1.07, 3.0, 5.0, 6.3], "bonds_at_the_saddle": "C–C 2.40 Å", "log10_prefactor": 14.4}, {"step": "C2* + CH2* → CH2CC*", "times": "2", "rev-vdW-DF2": [-0.25, 1.01, 1.9, 3.8, 5.1], "r²SCAN+rVV10": [-0.35, 0.95, 2.5, 4.3, 5.6], "optB88-vdW": [-0.14, 1.08, 1.1, 3.1, 4.5], "RPBE": [-0.21, 1.06, 1.3, 3.3, 4.7], "bonds_at_the_saddle": "C–C 2.08 Å", "log10_prefactor": 12.7}, {"step": "2 H* → H2*", "times": "13", "rev-vdW-DF2": [0.8, 1.05, 2.4, 4.2, 5.6], "r²SCAN+rVV10": [0.92, 1.19, 0.9, 3.0, 4.5], "optB88-vdW": [0.87, 1.13, 1.5, 3.5, 5.0], "RPBE": [0.73, 1.05, 2.3, 4.2, 5.6], "bonds_at_the_saddle": "H–H 0.92 Å", "log10_prefactor": 13.4}, {"step": "H2* → H2(g)", "times": "13", "rev-vdW-DF2": [0.05, 0.05, 11.5, 11.4, 11.3], "r²SCAN+rVV10": [0.05, 0.05, 11.5, 11.4, 11.3], "optB88-vdW": [0.06, 0.06, 11.3, 11.3, 11.2], "RPBE": [-0.01, 0.0, 12.1, 11.9, 11.8], "log10_prefactor": 11.8}]}, {"dose": "AlCl3", "sum": "3/2 Ni5Al3(s) + 3/2 [AlCl3]2(g) + 2 Ni* → 5/2 Ni2Al3(s) + 9/2 NiCl2*", "steps": [{"step": "[AlCl3]2(g) → 2 AlCl3*", "times": "3/2", "rev-vdW-DF2": [-3.86, 0.0, 4.6, 3.9, 2.5], "r²SCAN+rVV10": [-3.89, 0.0, 4.7, 4.5, 3.7], "optB88-vdW": [-4.0, 0.0, 4.7, 4.1, 2.8], "RPBE": [-2.7, 0.0, 2.6, 1.1, 0.0]}, {"step": "AlCl3* → AlCl2* + Cl*", "times": "3", "rev-vdW-DF2": [0.09, 0.48, 8.0, 8.9, 9.5], "r²SCAN+rVV10": [0.19, 0.53, 7.4, 8.4, 9.1], "optB88-vdW": [0.11, 0.49, 7.8, 8.7, 9.4], "RPBE": [-0.02, 0.45, 8.2, 9.1, 9.7], "bonds_at_the_saddle": "Al–Cl 3.31 Å", "log10_prefactor": 13.1}, {"step": "AlCl2* → AlCl* + Cl*", "times": "3", "rev-vdW-DF2": [-0.5, 0.18, 10.6, 10.9, 11.2], "r²SCAN+rVV10": [-0.6, 0.09, 11.5, 11.7, 11.8], "optB88-vdW": [-0.46, 0.2, 10.4, 10.7, 11.0], "RPBE": [-0.63, 0.2, 10.3, 10.7, 10.9], "bonds_at_the_saddle": "Al–Cl 2.92 Å", "log10_prefactor": 12.5}, {"step": "1/3 Ni5Al3(s) → 5/3 Ni(s) + Al*", "times": "3/2", "reaction_energy_eV": {"rev-vdW-DF2": 1.44, "r²SCAN+rVV10": 1.47, "optB88-vdW": 1.36, "RPBE": 1.35}}, {"step": "AlCl* → Al* + Cl*", "times": "3", "rev-vdW-DF2": [-0.33, 0.41, 8.2, 8.9, 9.4], "r²SCAN+rVV10": [-0.34, 0.52, 6.9, 7.9, 8.6], "optB88-vdW": [-0.32, 0.39, 8.3, 9.0, 9.5], "RPBE": [-0.12, 0.69, 5.1, 6.4, 7.3], "bonds_at_the_saddle": "Al–Cl 3.09 Å", "log10_prefactor": 12.5}, {"step": "2/9 Ni5Al3(s) + Al* → 5/9 Ni2Al3(s)", "times": "9/2", "reaction_energy_eV": {"rev-vdW-DF2": -0.64, "r²SCAN+rVV10": -0.77, "optB88-vdW": -0.61, "RPBE": -0.58}}, {"step": "Ni(s) → Ni*", "times": "5/2", "reaction_energy_eV": {"rev-vdW-DF2": -0.06, "r²SCAN+rVV10": 0.2, "optB88-vdW": -0.13, "RPBE": -0.2}}, {"step": "Ni* + Cl* → NiCl*", "times": "9/2", "rev-vdW-DF2": [-0.13, 0.2, 10.4, 10.8, 11.0], "r²SCAN+rVV10": [-0.29, 0.17, 10.7, 11.0, 11.3], "optB88-vdW": [-0.11, 0.21, 10.3, 10.7, 11.0], "RPBE": [-0.12, 0.23, 10.1, 10.5, 10.8], "bonds_at_the_saddle": "Ni–Cl 3.02 Å", "log10_prefactor": 12.5}, {"step": "NiCl* + Cl* → NiCl2*", "times": "9/2", "rev-vdW-DF2": [0.26, 0.37, 8.6, 9.3, 9.8], "r²SCAN+rVV10": [0.16, 0.36, 8.7, 9.4, 9.9], "optB88-vdW": [0.26, 0.36, 8.8, 9.4, 9.9], "RPBE": [0.29, 0.41, 8.3, 9.0, 9.6], "bonds_at_the_saddle": "Ni–Cl 2.96 Å", "log10_prefactor": 12.6}]}, {"dose": "H2", "sum": "3/2 Ni2Al3(s) + 9/2 NiCl2* + 2 CH2CC* + 11/2 H2(g) + 2 CH* + 8 N* → 3/2 Ni5Al3(s) + 8 HCN(g) + 9 HCl(g)", "steps": [{"step": "NiCl2* → NiCl* + Cl*", "times": "9/2", "rev-vdW-DF2": [-0.26, 0.12, 11.2, 11.5, 11.6], "r²SCAN+rVV10": [-0.16, 0.2, 10.4, 10.8, 11.0], "optB88-vdW": [-0.26, 0.1, 11.4, 11.6, 11.7], "RPBE": [-0.29, 0.12, 11.3, 11.5, 11.6], "bonds_at_the_saddle": "Ni–Cl 2.96 Å", "log10_prefactor": 12.5}, {"step": "CH2CC* → C2* + CH2*", "times": "2", "rev-vdW-DF2": [0.25, 1.26, 0.4, 2.7, 4.3], "r²SCAN+rVV10": [0.35, 1.3, 0.0, 2.3, 4.0], "optB88-vdW": [0.14, 1.22, 0.8, 3.0, 4.5], "RPBE": [0.21, 1.27, 0.3, 2.6, 4.2], "bonds_at_the_saddle": "C–C 2.08 Å", "log10_prefactor": 13.7}, {"step": "H2(g) → H2*", "times": "11/2", "rev-vdW-DF2": [-0.05, 0.0, 5.8, 5.7, 5.7], "r²SCAN+rVV10": [-0.05, 0.0, 5.8, 5.7, 5.7], "optB88-vdW": [-0.06, 0.0, 5.8, 5.7, 5.7], "RPBE": [0.01, 0.01, 5.8, 5.7, 5.7]}, {"step": "NiCl* → Ni* + Cl*", "times": "9/2", "rev-vdW-DF2": [0.13, 0.33, 9.1, 9.7, 10.1], "r²SCAN+rVV10": [0.29, 0.45, 7.8, 8.6, 9.2], "optB88-vdW": [0.11, 0.31, 9.3, 9.8, 10.3], "RPBE": [0.12, 0.35, 8.9, 9.5, 10.0], "bonds_at_the_saddle": "Ni–Cl 3.02 Å", "log10_prefactor": 12.6}, {"step": "H2* → 2 H*", "times": "11/2", "rev-vdW-DF2": [-0.8, 0.24, 8.2, 8.4, 8.6], "r²SCAN+rVV10": [-0.92, 0.27, 7.9, 8.2, 8.4], "optB88-vdW": [-0.87, 0.26, 8.0, 8.3, 8.5], "RPBE": [-0.73, 0.32, 7.3, 7.7, 8.0], "bonds_at_the_saddle": "H–H 0.92 Å", "log10_prefactor": 10.6}, {"step": "Ni* → Ni(s)", "times": "9/2", "reaction_energy_eV": {"rev-vdW-DF2": 0.06, "r²SCAN+rVV10": -0.2, "optB88-vdW": 0.13, "RPBE": 0.2}}, {"step": "C2* + H* → CHC*", "times": "2", "rev-vdW-DF2": [-0.35, 0.69, 5.4, 6.7, 7.6], "r²SCAN+rVV10": [-0.42, 0.62, 6.1, 7.3, 8.1], "optB88-vdW": [-0.23, 0.74, 4.8, 6.2, 7.2], "RPBE": [-0.44, 0.69, 5.4, 6.7, 7.6], "bonds_at_the_saddle": "C–H 1.71 Å", "log10_prefactor": 12.8}, {"step": "CHC* + H* → C2H2*", "times": "2", "rev-vdW-DF2": [-0.66, 0.93, 3.1, 4.8, 6.0], "r²SCAN+rVV10": [-0.63, 0.98, 2.6, 4.4, 5.7], "optB88-vdW": [-0.65, 0.95, 2.9, 4.6, 5.8], "RPBE": [-0.62, 1.01, 2.3, 4.1, 5.4], "bonds_at_the_saddle": "C–H 1.86 Å", "log10_prefactor": 13.0}, {"step": "C2H2* + H* → CH2CH*", "times": "2", "values": "as above"}, {"step": "CH2CH* → CH2* + CH*", "times": "2", "values": "as above"}, {"step": "CH2* + N* → CH2N*", "times": "8", "rev-vdW-DF2": [1.19, 2.28, -10.5, -6.3, -3.3], "r²SCAN+rVV10": [1.33, 2.3, -10.7, -6.5, -3.5], "optB88-vdW": [1.28, 2.27, -10.4, -6.2, -3.3], "RPBE": [1.25, 2.3, -10.7, -6.5, -3.5], "bonds_at_the_saddle": "C–N 2.39 Å", "log10_prefactor": 13.8}, {"step": "CH2N* → HCN* + H*", "times": "8", "rev-vdW-DF2": [0.16, 1.25, 1.2, 3.3, 4.8], "r²SCAN+rVV10": [0.2, 1.31, 0.7, 2.9, 4.4], "optB88-vdW": [0.07, 1.22, 1.6, 3.6, 5.1], "RPBE": [0.24, 1.31, 0.6, 2.8, 4.4], "bonds_at_the_saddle": "C–H 1.92 Å", "log10_prefactor": 14.4}, {"step": "HCN* → HCN(g)", "times": "8", "rev-vdW-DF2": [2.47, 2.47, -8.6, -4.1, -0.9], "r²SCAN+rVV10": [2.66, 2.66, -10.7, -5.8, -2.4], "optB88-vdW": [2.54, 2.54, -9.4, -4.7, -1.5], "RPBE": [1.73, 1.73, -0.8, 2.4, 4.6], "log10_prefactor": 17.6}, {"step": "CH* + H* → CH2*", "times": "4", "rev-vdW-DF2": [0.58, 1.8, -5.9, -2.6, -0.2], "r²SCAN+rVV10": [0.78, 1.95, -7.5, -3.9, -1.3], "optB88-vdW": [0.6, 1.87, -6.7, -3.2, -0.8], "RPBE": [0.43, 1.81, -6.0, -2.7, -0.3], "bonds_at_the_saddle": "C–H 1.60 Å", "log10_prefactor": 13.3}, {"step": "Cl* + H* → HCl*", "times": "9", "rev-vdW-DF2": [2.22, 2.23, -10.2, -6.1, -3.1], "r²SCAN+rVV10": [2.38, 2.39, -11.8, -7.4, -4.3], "optB88-vdW": [2.33, 2.34, -11.3, -7.0, -3.9], "RPBE": [2.14, 2.19, -9.7, -5.6, -2.8], "bonds_at_the_saddle": "Cl–H 1.39 Å", "log10_prefactor": 13.6}, {"step": "HCl* → HCl(g)", "times": "9", "rev-vdW-DF2": [0.28, 0.28, 11.2, 11.6, 11.8], "r²SCAN+rVV10": [0.29, 0.29, 11.0, 11.5, 11.7], "optB88-vdW": [0.29, 0.29, 11.0, 11.5, 11.7], "RPBE": [0.01, 0.01, 13.0, 13.1, 13.1], "log10_prefactor": 14.0}, {"step": "5/9 Ni2Al3(s) → 2/9 Ni5Al3(s) + Al*", "times": "27/10", "reaction_energy_eV": {"rev-vdW-DF2": 0.64, "r²SCAN+rVV10": 0.77, "optB88-vdW": 0.61, "RPBE": 0.58}}, {"step": "5/3 Ni(s) + Al* → 1/3 Ni5Al3(s)", "times": "27/10", "reaction_energy_eV": {"rev-vdW-DF2": -1.44, "r²SCAN+rVV10": -1.47, "optB88-vdW": -1.36, "RPBE": -1.35}}]}]}, "competing_reactions": {"fastest_steps_of_each_reactant_and_ligand": {"Ni(iPr-dad)2*": [{"step": "Ni(iPr-dad)2* → Ni(iPr-dad)* + CH3CH(CH3)NCHCHNC(CH3)CH3* + H*", "values": "as above"}, {"step": "Ni(iPr-dad)2* → Ni(iPr-dad)* + iPr-dad*", "note": "Its top isn't a converged saddle, but is held where a learned potential's was.", "rev-vdW-DF2": [-4.15, 0.5, 2.6, 4.0], "r²SCAN+rVV10": [-4.18, 0.95, 2.4, 4.1, 5.3], "optB88-vdW": [-4.09, 1.1, 0.8, 2.8, 4.2], "RPBE": [-4.11, 0.54, 6.8, 7.7, 8.4], "log10_prefactor": 12.5}, {"step": "Ni(iPr-dad)2* → Ni(iPr-dad)2(g)", "rev-vdW-DF2": [2.54, 2.54, -7.3, -2.6, 0.6], "r²SCAN+rVV10": [2.68, 2.68, -8.8, -3.9, -0.5], "optB88-vdW": [2.77, 2.77, -9.7, -4.6, -1.1], "RPBE": [0.09, 0.09, 13.0, 13.1, 13.1], "log10_prefactor": 19.7}], "AlCl3*": [{"step": "AlCl3* → AlCl2* + Cl*", "values": "as above"}, {"step": "AlCl3* → AlCl3(g)", "rev-vdW-DF2": [2.56, 2.56, -10.1, -5.6, -2.4], "r²SCAN+rVV10": [2.66, 2.66, -11.2, -6.4, -3.1], "optB88-vdW": [2.65, 2.65, -11.0, -6.3, -3.0], "RPBE": [1.81, 1.81, -2.1, 1.0, 3.2], "log10_prefactor": 17.0}], "H2*": [{"step": "H2* → H2(g)", "values": "as above"}, {"step": "H2* → 2 H*", "values": "as above"}], "iPr-dad*": [{"step": "iPr-dad* → CH3CH(CH3)NCHCH* + CH3CH(CH3)N*", "values": "as above"}, {"step": "iPr-dad* → CH3CH(CH3)NCHCHNC(CH3)CH3* + H*", "rev-vdW-DF2": [-0.14, 1.03, 3.8, 5.5, 6.7], "r²SCAN+rVV10": [-0.13, 1.02, 3.9, 5.6, 6.8], "optB88-vdW": [-0.21, 0.99, 4.2, 5.8, 7.0], "RPBE": [0.0, 0.89, 5.3, 6.7, 7.8], "bonds_at_the_saddle": "C–H 1.75 Å", "log10_prefactor": 14.6}, {"step": "iPr-dad* → iPr-dad(g)", "rev-vdW-DF2": [3.81, 3.81, -20.0, -13.0, -8.2], "r²SCAN+rVV10": [3.98, 3.98, -21.8, -14.6, -9.5], "optB88-vdW": [3.93, 3.93, -21.3, -14.1, -9.1], "RPBE": [1.91, 1.91, 0.2, 3.6, 6.0], "log10_prefactor": 20.4}]}, "the_precursor_alone": {"about": "One dose and purge of the precursor on the clean face at 400 °C, in rev-vdW-DF2's simulation.", "gases_given_off_less_taken_up_per_nm2": {"H2(g)": 5.2, "C2H2(g)": 0.51, "Ni(iPr-dad)2(g)": -0.46}, "left_on_each_nm2": {"N*": 1.8, "CH2CC*": 1.4, "C2*": 0.83, "CH*": 0.37, "Al*": 0.27, "C*": 0.064}, "one_of_its_routes": "Ni2Al3(s) + Ni(iPr-dad)2(g) → 3 NiAl(s) + 2 C2H2(g) + 4 CH2CC* + 10 H2(g) + 4 N*", "steps": [{"step": "Ni(iPr-dad)2(g) → Ni(iPr-dad)2*", "values": "as above"}, {"step": "Ni(iPr-dad)2* → Ni(iPr-dad)* + CH3CH(CH3)NCHCHNC(CH3)CH3* + H*", "values": "as above"}, {"step": "Ni(iPr-dad)* → Ni* + iPr-dad*", "values": "as above"}, {"step": "iPr-dad* → CH3CH(CH3)NCHCHNC(CH3)CH3* + H*", "values": "as above"}, {"step": "CH3CH(CH3)NCHCHNC(CH3)CH3* → CH3C(CH3)NCHCH* + CH3CH(CH3)N*", "times": "2", "values": "as above"}, {"step": "CH3C(CH3)NCHCH* → CH3C(CH3)N* + C2H2*", "times": "2", "values": "as above"}, {"step": "CH3CH(CH3)N* → CH3C(CH3)N* + H*", "times": "2", "values": "as above"}, {"step": "CH3C(CH3)N* → CH3CCH3* + N*", "times": "4", "values": "as above"}, {"step": "CH3CCH3* → CH3CCH2* + H*", "times": "4", "values": "as above"}, {"step": "CH3CCH2* → CH3CCH* + H*", "times": "4", "values": "as above"}, {"step": "CH3CCH* → CH2CCH* + H*", "times": "4", "rev-vdW-DF2": [-0.08, 1.13, 2.1, 4.0, 5.3], "r²SCAN+rVV10": [-0.2, 1.1, 2.4, 4.2, 5.5], "optB88-vdW": [-0.1, 1.16, 1.7, 3.7, 5.0], "RPBE": [-0.04, 1.22, 1.2, 3.2, 4.6], "bonds_at_the_saddle": "C–H 1.63 Å", "log10_prefactor": 13.9}, {"step": "CH2CCH* → CH2CC* + H*", "times": "4", "rev-vdW-DF2": [0.5, 1.57, -1.8, 0.9, 2.8], "r²SCAN+rVV10": [0.51, 1.62, -2.3, 0.5, 2.4], "optB88-vdW": [0.44, 1.55, -1.6, 1.1, 3.0], "RPBE": [0.54, 1.62, -2.3, 0.5, 2.4], "bonds_at_the_saddle": "C–H 1.98 Å", "log10_prefactor": 14.7}, {"step": "C2H2* → C2H2(g)", "times": "2", "rev-vdW-DF2": [2.91, 2.91, -13.5, -8.2, -4.4], "r²SCAN+rVV10": [3.1, 3.1, -15.5, -9.8, -5.8], "optB88-vdW": [2.95, 2.95, -13.9, -8.5, -4.7], "RPBE": [2.28, 2.28, -6.8, -2.7, 0.2], "log10_prefactor": 17.4}, {"step": "2 H* → H2*", "times": "10", "values": "as above"}, {"step": "H2* → H2(g)", "times": "10", "values": "as above"}, {"step": "Ni* → Ni(s)", "values": "as above"}, {"step": "Ni2Al3(s) → 2 NiAl(s) + Al*", "times": "3/2", "reaction_energy_eV": {"rev-vdW-DF2": 0.41, "r²SCAN+rVV10": 0.47, "optB88-vdW": 0.44, "RPBE": 0.33}}, {"step": "2/3 Ni(s) + Al* → 1/3 Ni2Al3(s)", "times": "3/2", "reaction_energy_eV": {"rev-vdW-DF2": -0.96, "r²SCAN+rVV10": -1.05, "optB88-vdW": -0.91, "RPBE": -0.89}}]}, "by_thermodynamics": {"about": "Each reactant's most favourable overall reaction by itself or with the film, whatever its rate, among the calculated solids and this network's gases, by rev-vdW-DF2's free energy at 300 °C.", "Ni(iPr-dad)2": {"reaction": "5 Ni2Al3(s) + Ni(iPr-dad)2(g) → 11 NiAl(s) + 4 AlN(s) + 8 C(s) + 8 CH4(g)", "electronic energy, and free energy at 200, 300 and 400 °C with each gas at 1 bar, in eV": {"rev-vdW-DF2": [-15.77, -20.77, -21.67, -22.53], "r²SCAN+rVV10": [-17.01, -22.01, -22.91, -23.77], "optB88-vdW": [-16.17, -21.17, -22.06, -22.93], "RPBE": [-14.79, -19.79, -20.68, -21.55]}, "agreement": "The functionals agree on the sign at 300 °C, where they differ by up to 2.23 eV, or 10% of its mean size."}, "AlCl3": {"reaction": "AlCl3(g) → 1/2 [AlCl3]2(g)", "electronic energy, and free energy at 200, 300 and 400 °C with each gas at 1 bar, in eV": {"rev-vdW-DF2": [-0.63, -0.22, -0.14, -0.06], "r²SCAN+rVV10": [-0.72, -0.3, -0.23, -0.15], "optB88-vdW": [-0.65, -0.24, -0.16, -0.08], "RPBE": [-0.46, -0.05, 0.03, 0.11]}, "agreement": "The functionals disagree on the sign at 300 °C, where they differ by up to 0.26 eV, or 186% of its mean size."}, "H2": "none"}, "decomposition_in_the_gas": {"method": "Single points in Gaussian bases in our DFT code, on PBE0-D3(BJ) structures, for the single steps that a search with the learned potential OrbMol-v2 found likeliest. Saddles have transition-state theory's rates, and bonds that break without one a ceiling, from rejoining at every collision. The rates are for 10 Pa of the vapour in 100 Pa of N2, and are forward ones alone, so less is lost where the products rejoin. Surfaces, chains and routes of several steps aren't counted, and can be far faster. Against 5 measured rates of silanes' and aluminium alkyls' eliminations at high pressure, the rates were off by a mean factor of 18.1 in ωB97M-V, 19.8 in PBE0-D3(BJ) and 86.0 in r²SCAN-D4. As free-energy barriers, in ωB97M-V, 8 differences between them of over 0.2 eV (0.68 on average) were 29% off, and 100% had the right sign. So ωB97M-V missed our pass mark (tenfold, with differences under 50% off and 85% right in sign). No transition metal's rate was checked, nor the slowing at low pressure. These rates aren't in the simulation.", "Ni(iPr-dad)2": {"fastest_at_400_°C": "Ni(iPr-dad)2 → Ni(iPr-dad) + iPr-dad", "doubts": ["Some of these results are doubtful; see the notes after them."], "log10 of a ceiling on the calculated channels' forward rate per second at 200, 300 and 400 °C": {"ωB97M-V": [-4.8, -0.2, 3.0], "PBE0-D3(BJ)": [-4.6, -0.4, 2.6], "r²SCAN-D4": [-3.1, 0.8, 3.5], "ωB97M(2)": [-3.0, 1.3, 4.3]}, "notes_on_the_results": {"doubts": ["The fastest channel, Ni(iPr-dad)2 → Ni(iPr-dad) + iPr-dad, needs a change of spin, so its real rate may be lower by many powers of ten."]}}, "AlCl3": {"fastest_at_400_°C": "AlCl3 → AlCl2 + Cl", "log10 of a ceiling on the calculated channels' forward rate per second at 200, 300 and 400 °C": {"ωB97M-V": [-40.4, -30.4, -24.0], "PBE0-D3(BJ)": [-38.6, -28.8, -22.6], "r²SCAN-D4": [-38.8, -29.1, -22.9], "ωB97M(2)": [-39.3, -29.6, -23.4], "CCSD(T)": [-39.3, -29.6, -23.4]}, "notes_on_the_results": {"doubts": ["The splitting of Al2Cl6 isn't counted as decomposition. In ωB97M-V, 0.134% of the formula units in 10 Pa are single AlCl3 at 100 °C, and 99.8% at 400 °C. The total lacks their reactions with each other, and the oligomers' own channels."]}}, "H2": {"fastest_at_400_°C": "H2 → 2 H", "log10 of a ceiling on the calculated channels' forward rate per second at 200, 300 and 400 °C": {"ωB97M-V": [-39.8, -31.6, -25.8], "PBE0-D3(BJ)": [-38.0, -30.1, -24.5], "r²SCAN-D4": [-39.4, -31.3, -25.6], "ωB97M(2)": [-39.8, -31.6, -25.8], "CCSD(T)": [-40.2, -31.9, -26.1]}}}}, "simulated_growth": {"about": "Simulated every 25 °C. Growth is the metal's atoms a nm² in the last cycle, and counts from 0.15. It's unlimited, as in chemical vapour deposition, if it's over 30 or if a dose of the precursor by itself still deposits over a quarter as much after 200 to 1,900 s of it, on the shared steps, which lack any traps or routes that this cycle's add. That deposit may then still be changing, by tenfold or more. What one reactant deposits otherwise is named at about that share, and etching is a net loss of the metal. Such rates assume an endless supply of gas. Self-limited growth needn't be saturated, since the cycle may clear the residues that stop a reactant by itself. A window is where growth is self-limited, the metal's share of the deposit is within 9 at.% of the film's, the precursor doesn't go on depositing with its residues, and no foreign solid is named. One is named only if it's favoured at the end of every dose (in unlimited growth, of the precursor's), among the elements and the incomplete set of compounds, nearly all binary, that were calculated. The face also has to hold over one atom a nm² of each of its foreign elements, even if only in whole ligands, so a solid may be favoured within a window too. Of several, the one that gains most for each of its atoms is named, though another may be more stable. All four functionals put every checked deposition from a halide, a carbonyl or RuO4 too far uphill, by about half of its enthalpy's mean size, so a lack of growth, or etching, may be false even where they agree.", "doubt": "As the precursor lands, a ligand already lets go of much of its hold on the metal, so its binding includes that, and its first barriers aren't those of the whole molecule. Whether a search finds such a form is partly chance, and can make similar precursors' binding differ by over 2 eV. The precursor's carbon has no sink in the model's main runs, so any that stays shuts the face, and limits the growth by assumption. A lack of deposition by the precursor alone, or a window's upper end, is therefore no sign that it's stable. In the other limit, if its carbon can also become graphite with no barrier, which may be too easy, the precursor alone still stops up to 650 °C in rev-vdW-DF2. Other residues, or fragments that don't reach bare C, can still shut the face, so that is no sign of stability either.", "rev-vdW-DF2": {"outcomes": {"50 to 325 °C": "no growth of Ni2Al3, with solid AlN favoured", "350 to 625 °C": "no growth of Ni2Al3, with solid C favoured", "650 °C": "etching, with solid C favoured"}, "°C": [100, 150, 200, 250, 300, 350, 400], "Ni in a cycle": [0, 0, 0, 0, -0.0097, -0.011, -0.02], "Al in a cycle": [0, 0, -0.0052, -0.0077, -0.015, -0.018, -0.032], "Ni from the precursor alone, with no sink for its carbon": [0, 0, 0, 0, 0, 0, 0], "Ni from the precursor alone, if its residues can form solids, and its carbon graphite, with no barrier": [0, 0, 0, 0, 0, 0, 0], "still_changing_in_the_last_cycle": "325 to 450 and 600 °C", "where_the_film_loses_almost_only_Al,_which_can't_last": "200 to 250 °C", "C left in broken ligands by its first dose": [10, 10, 9.5, 8.2, 7.0, 6.7, 6.3], "at_400_°C_where_the_cycles_give_no_growth": {"left_on_each_nm2": {"Ni*": 4.9, "NiCl2*": 3.1, "CH*": 2.2, "N*": 1.8}}}, "r²SCAN+rVV10": {"outcomes": {"50 to 525 °C": "no growth of Ni2Al3, with solid AlN favoured", "550 to 650 °C": "no growth of Ni2Al3"}, "°C": [100, 150, 200, 250, 300, 350, 400], "Ni in a cycle": [0, 0, 0, 0, 0, 0, -0.005], "Al in a cycle": [0, 0, 0, 0, 0, 0, -0.011], "Ni from the precursor alone, with no sink for its carbon": [0, 0, 0, 0, 0, 0, 0], "Ni from the precursor alone, if its residues can form solids, and its carbon graphite, with no barrier": [0, 0, 0, 0, 0, 0, 0], "still_changing_in_the_last_cycle": "425 to 475 and 575 to 625 °C", "where_the_film_loses_almost_only_Al,_which_can't_last": "375 °C", "C left in broken ligands by its first dose": [11, 11, 9.7, 9.1, 7.3, 6.6, 6.0], "at_400_°C_where_the_cycles_give_no_growth": {"left_on_each_nm2": {"Cl*": 4.1, "N*": 2.2, "CH*": 2.0}}}, "optB88-vdW": {"outcomes": {"50 to 350 °C": "no growth of Ni2Al3, with solid AlN favoured", "375 to 600 °C": "no growth of Ni2Al3, with solid C favoured", "625 to 650 °C": "etching, with solid C favoured"}, "°C": [100, 150, 200, 250, 300, 350, 400], "Ni in a cycle": [0, 0, 0, 0, -0.018, 0, -0.014], "Al in a cycle": [0, 0, -0.01, -0.01, -0.028, -0.052, -0.064], "Ni from the precursor alone, with no sink for its carbon": [0, 0, 0, 0, 0, 0, 0], "Ni from the precursor alone, if its residues can form solids, and its carbon graphite, with no barrier": [0, 0, 0, 0, 0, 0, 0], "still_changing_in_the_last_cycle": "225 and 300 to 425 °C", "where_the_film_loses_almost_only_Al,_which_can't_last": "200 and 525 °C", "C left in broken ligands by its first dose": [11, 11, 10, 9.4, 7.6, 7.0, 6.3], "at_400_°C_where_the_cycles_give_no_growth": {"left_on_each_nm2": {"Ni*": 9.3, "NiCl2*": 3.1, "N*": 2.1, "CH*": 1.9}}}, "RPBE": {"outcomes": {"50 to 500 °C": "no growth of Ni2Al3", "525 to 575 °C": "etching", "600 to 650 °C": "etching; a dose converts or removes nearly all of the main solid within reach, so the amounts may depend on that assumed depth"}, "°C": [100, 150, 200, 250, 300, 350, 400], "Ni in a cycle": [0, 0, 0, -0.015, -0.015, -0.039, 0], "Al in a cycle": [0, -0.01, -0.015, -0.023, -0.024, -0.065, -0.026], "Ni from the precursor alone, with no sink for its carbon": [0, 0, 0, 0, 0, 0, 0], "Ni from the precursor alone, if its residues can form solids, and its carbon graphite, with no barrier": [0, 0, 0, 0, 0, 0, 0], "still_changing_in_the_last_cycle": "250 to 300, 350 to 375 and 425 °C", "where_the_film_loses_almost_only_Al,_which_can't_last": "150, 200 and 400 °C", "C left in broken ligands by its first dose": [0, 0, 0, 0, 0, 0, 0], "at_400_°C_where_the_cycles_give_no_growth": {"left_on_each_nm2": {"Ni*": 12, "NiCl2*": 3.4, "NiCl*": 0.21}, "most_limiting_step": "None was confirmed. Making Al* + Cl* → AlCl* ten times faster both ways raises the growth a few cycles later from -8.3e-05 to 0.0026, the most of 25 tried that pile up no residue, but that gain fades. Over the last 20 of 200 more cycles the mean growth is -0.00049 with that haste, and -0.00034 without. No other step was followed so long."}}, "rev-vdW-DF2, if every adsorbate crowds every other": {"50 °C": "no growth of Ni2Al3", "75 °C": "no growth of Ni2Al3, with solid C favoured", "100 to 250 °C": "no growth of Ni2Al3, with solid AlN favoured", "275 to 400 °C": "no growth of Ni2Al3, with solid C favoured", "425 to 525 °C": "no growth of Ni2Al3, with solid AlN favoured", "550 to 600 °C": "no growth of Ni2Al3", "625 to 650 °C": "etching"}, "rev-vdW-DF2, if a metal atom can join or leave the film with one halogen, as at a kink": {"50 to 325 °C": "no growth of Ni2Al3, with solid AlN favoured", "350 to 625 °C": "no growth of Ni2Al3, with solid C favoured", "650 °C": "etching, with solid C favoured"}}, "one_simulated_cycle": {"about": "Cycle 100 of rev-vdW-DF2's simulation at 400 °C, on each nm². Only the largest amounts are given.", "doses": [{"dose": "Ni(iPr-dad)2", "gases_given_off_less_taken_up": {"H2(g)": 0.035, "AlCl3(g)": 0.0055}, "left_after_its_purge": {"Ni*": 4.8, "NiCl2*": 3.1, "CH*": 2.1, "N*": 1.8, "NiCl*": 0.48, "C*": 0.2}, "change_in_solids": {}}, {"dose": "AlCl3", "gases_given_off_less_taken_up": {"AlCl(g)": 0.052, "AlCl3(g)": -0.045, "H2(g)": 0.04}, "left_after_its_purge": {"Ni*": 4.9, "NiCl2*": 3.2, "CH*": 2.0, "N*": 1.8, "NiCl*": 0.36, "C*": 0.29}, "change_in_solids": {}}, {"dose": "H2", "gases_given_off_less_taken_up": {"H2(g)": -0.078, "AlCl3(g)": 0.023, "HCl(g)": 0.0061}, "left_after_its_purge": {"Ni*": 4.9, "NiCl2*": 3.1, "CH*": 2.2, "N*": 1.8, "NiCl*": 0.45, "Cl*": 0.19}, "change_in_solids": {}}], "atoms_still_piling_up_in_each_cycle": {"Ni": 0.02}}, "simulated_window_up_to_400_°C": {"rev-vdW-DF2": "none", "r²SCAN+rVV10": "none", "optB88-vdW": "none", "RPBE": "none", "agreement": "No functional has one.", "rev-vdW-DF2, if every adsorbate crowds every other": "none", "rev-vdW-DF2, if a metal atom can join or leave the film with one halogen, as at a kink": "none"}}